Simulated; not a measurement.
{"formula": "GaAs", "space_group": "P6_3mc", "property": "relaxed structure and formation energy", "method": {"name": "r²SCAN", "program": "dft", "known_error": "On compounds other than oxides and halides in our tests, it missed measured formation enthalpies by 0.06 eV per atom and volumes by 1.6% on average. Its competing phases and elements may have used one too. Put on one zero, their energies agreed within 0.13 meV per atom in nine of ten, but about one magnetic run in fifty ended in another state."}, "notes": ["A learned potential took the relaxation's first steps, and DFT finished it. No distortion of lower symmetry was looked for, except any that an order of spins or orbitals brings, so the crystal may be unstable against one.", "The hull is built from a list of measured and predicted phases of these elements, in the same method. Most of those were relaxed by a learned potential and then loosely by DFT, which in a few left the potential's cell as it was.", "The list of phases keeps few compounds that are far from stable, so others may well be bound, and the lowest mixture would then be lower.", "The relaxed crystal is itself among the listed phases, one from the Materials Project."], "values": {"formation_energy_eV_per_atom": -0.443, "energy_above_hull_meV_per_atom": 11, "cohesive_energy_eV_per_atom": 3.3, "band_gap_eV": 0.97, "gap_is_direct": true, "least_direct_gap_eV": 0.97, "density_g_per_cm3": 5.28, "volume_Å3_per_atom": 22.75, "magnetic_order": "none", "dimensions_of_bonding": 3, "is_polar": true, "nearest_neighbours_Å": {"Ga–As": 2.45}, "neighbours": {"Ga": "4 As (3 at 2.45 and 1 at 2.46 Å) [GaAs₄ tetrahedron]", "As": "4 Ga (3 at 2.45 and 1 at 2.46 Å)"}, "shortest_distances_of_other_pairs_Å": {"Ga–Ga": 3.99}, "lowest_mixture_of_other_formulas": [{"formula": "As", "share_of_atoms": 0.5}, {"formula": "Ga", "share_of_atoms": 0.5}], "energy_above_that_mixture_meV_per_atom": -443}, "measured": ["Measured on GaAs (cubic, F-43m): band gap 1.4 eV (298 K).", "Measured on GaAs (zincblende, F-43m): band gap 1.4 eV.", "Measured on GaAs (phase not stated): band gap 1.43 eV (E0 gap).", "Measured on GaAs (cubic, F-43m): band gap 1.42 eV (direct).", "Measured on GaAs (F-43m): band gap 1.42 eV (300 K, bulk).", "Measured on GaAs (F-43m): band gap 1.43 eV (bulk).", "Measured on GaAs (F-43m): cohesive energy 3.34 eV per atom (with the zero-point energy taken out).", "Measured on GaAs (F-43m): cohesive energy 3.26 eV per atom.", "Measured on GaAs (sphalerite, F-43m): cohesive energy 3.289 eV per atom (heat of atomization from formation and evaporation heats).", "Measured on GaAs (zincblende, F-43m): density 5.32 g/cm³ (300 K).", "Measured on GaAs (cubic, F-43m): density 5.32 g/cm³ (298 K).", "Measured on GaAs (zincblende, F-43m): density 5.31 g/cm³ (300 K).", "Measured on GaAs (F-43m): formation enthalpy -17 kcal/mol (298 K).", "Measured on GaAs (zincblende, F-43m): formation enthalpy -74 kJ/mol.", "Measured on GaAs (F-43m): volume 22.59 Å³/atom (diffraction)."], "structure": {"cell": {"a": 3.994, "c": 6.587}, "sites": [["Ga", "2b", "1/3", "2/3", 0], ["As", "2b", "1/3", "2/3", 0.3739]], "relaxed_in": "r²SCAN", "before_relaxation": {"source": "a calculated one from the Open Quantum Materials Database", "space_group": "P6_3mc", "cell": {"a": 4.043, "c": 6.667}, "sites": [["Ga", "2b", "1/3", "2/3", 0], ["As", "2b", "1/3", "2/3", 0.3739]]}}, "notes_on_the_results": {"notes": ["Through its 4 As, Ga shares corners with 12 Ga (Ga–As–Ga 109 to 110°).", "The formation energy is relative to α-Ga and black As (not its usual form).", "The crystal lies 11 meV per atom above another structure of this formula, a measured one (COD 9008845) in space group F-43m. That structure has a formation energy of −0.454 eV per atom and 22.8 Å³ per atom, and is listed with 2 atoms in its primitive cell. On its own mesh of k-points, that structure's gap is 0.9 eV in r²SCAN (a full calculation, which looks between those k-points, may find it up to 1 eV narrower, or closed).", "No moments survive from a start with parallel spins.", "The band gap is direct, at Γ.", "At its size, the gap in r²SCAN is typically 20 to 40% too narrow, by our tests, and can be under half the real one."]}, "run_times": {"relaxation_and_ground_state": ["r²SCAN single point, 2 runs (4 atoms): 6 s (600 k-points) and 8 s (144 k-points, spin-polarised) on 4 vCPUs (Intel Xeon).", "r²SCAN relaxation (4 atoms, 320 k-points, 4 steps): 9 s on 4 vCPUs (Intel Xeon 6975P-C).", "r²SCAN single point with band energies, 2 runs (4 atoms, 320 k-points): 4 s (bands at 3 k-points) and 9 s (bands at 128 k-points) on 4 vCPUs (Intel Xeon 6975P-C).", "Together these used 2.4 vCPU-minutes."]}}